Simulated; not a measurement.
{"formula": "Lu3SnC", "space_group": "Pm-3m", "property": "electron–phonon coupling and superconductivity", "method": {"name": "Harmonic phonons and their coupling to the electrons by linear response in r²SCAN, without spin–orbit coupling, and then the isotropic Eliashberg equations, with an assumed μ* of 0.13, the conventional value (arXiv:cond-mat/9604124), which we take at the phonons' root mean square energy", "program": "dft", "known_error": "In our tests on 39 superconductors it gave 0.3 to 5.5 times the measured transition temperature, and typically 1.3 times, on 20 its λ was typically 1.5 times the value inferred from experiment, and a few metals that hardly superconduct, or don't, got transitions of up to 12 K."}, "notes": ["The mesh of phonons stands for a supercell 14 Å wide. The electrons' smearing of 0.4 eV, with which the phonons were calculated, can hide a weak charge-density wave. For the sums over the Fermi surface, the phonons and their coupling were interpolated onto a much denser mesh.", "A transition temperature of zero means that none was found down to 0.1 K."], "caution": "Some of these results are doubtful; see the notes after them.", "structure": {"cell": {"a": 4.726}, "sites": [["Lu", "3c", 0, 0.5, 0.5], ["Sn", "1a", 0, 0, 0], ["C", "1b", 0.5, 0.5, 0.5]], "relaxed_in": "r²SCAN", "starting_structure": "a calculated one from the Materials Project"}, "values": {"electron_phonon_coupling_lambda": 0.28, "lambda_by_the_element_that_moves": {"Lu": 0.18, "Sn": 0.06, "C": 0.03}, "three_lowest_branches_share_of_lambda_percent": 24, "most_strongly_coupled_share_of_the_zone_that_gives_half_of_lambda_percent": 39, "superconducting_temperature_K": 0.0, "superconducting_temperature_at_other_mu_star_K": {"0.10": 0, "0.16": 0}, "superconducting_temperature_anisotropic_K": 0.0, "sommerfeld_coefficient_with_phonon_enhancement_mJ_per_K2_per_mol_of_formula_units": 6.3, "states_of_both_spins_at_fermi_level_per_eV_per_atom": 0.42, "plasma_energy_eV": 3.4, "root_mean_square_fermi_speed_1e6_m_per_s": 0.48, "coupling_weighted_logarithmic_mean_phonon_energy_meV": 14, "coupling_weighted_root_mean_square_phonon_energy_meV": 24, "lambda_times_mean_square_phonon_energy_meV2": 160, "phonon_energy_below_which_half_of_lambda_lies_meV": 13, "highest_phonon_energy_meV": 68}, "ground_state": {"method": "r²SCAN", "program": "dft", "energy_above_hull_meV_per_atom": 0, "magnetic_order": "none"}, "notes_on_the_results": {"notes": ["With an eighth of the points on the mesh for the Fermi surface, λ comes out 2% higher. The full mesh's density of states is within 3% of the converged one. The phonons' own mesh wasn't refined. The phonons were calculated directly at none of the wavevectors that would double the primitive cell, so an instability there could be missed."]}, "run_times": {"this_property": ["r²SCAN single point, 2 runs (5 atoms): 8 s (5×5×5 k-mesh) and 15 s (864 k-points) on 4 vCPUs (Intel Xeon).", "r²SCAN relaxation (5 atoms, 500 k-points, 2 steps): 8 s on 4 vCPUs (Intel Xeon).", "r²SCAN DFPT electron–phonon coupling with its ground state, Boltzmann resistivity and Eliashberg equations (5 atoms, 6×6×6 k-mesh, 3×3×3 q-mesh, 18×18×18 fine k- and q-mesh): 5.1 min on 16 vCPUs (Intel Xeon).", "Together these used 84 vCPU-minutes."]}}